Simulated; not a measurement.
{"formula": "Ba4Pd2Ag", "space_group": "Cm", "property": "orbital make-up of the electronic states", "method": {"name": "r²SCAN, with Löwdin's projections of the states", "program": "our DFT code", "known_error": "In our tests on 61 crystals, our DFT code and VASP agreed within 0.05 eV on a centre and 1 point on a share nine times in ten, but another choice of orbitals often changes a share by 10 to 60% of itself, and typically moves a centre by 0.1 eV, or by 0.3 for an early metal's d and 0.7 for a metal's p."}, "notes": ["Our DFT code projects the states on free atoms' orbitals, made orthogonal by Löwdin's method, and our own script averages over energy, so counts and shares are approximate.", "A shell's centre is the mean energy of the middle 80% of its filled states, over all its element's atoms, and its marks are the means around their 10% and 90% points. Its count includes its share of the bonds, so a formally empty shell has one too.", "Energies are from the Fermi level, and states are counted down to −12 eV, or −17 for Ba 5p. A shell may have gaps between its marks, so its centre is a mean and needn't be a level. Weight in a distant band can pull a mark far out, and the centre too.", "Densities of states are of both spins, and are converged to about 5%, except beside narrow peaks and in dips. Those at the Fermi level are averaged over about 0.1 eV, so beside a steep edge they take in its tail.", "The rest of the states lies in shells that aren't named, such as most elements' outer s, or in no orbital, as between the atoms. Most metals' empty p shells aren't projected on, so their neighbours' counts and shares take in part of that weight.", "The empty d shell of Ba is projected on for the shares, and not for the counts.", "The d shell of Ba is wide enough to take in part of the neighbours' states, so its weight at the Fermi level can be too high.", "These states are calculated without spin–orbit coupling, which would split Ba 5p."], "values": {"filled_shells": {"Ba 5p": {"electrons_per_atom": 6.0, "centre_eV": -14.27, "lower_mark_eV": -14.6, "upper_mark_eV": -14.0}, "Pd 4d": {"electrons_per_atom": 9.7, "centre_eV": -2.67, "lower_mark_eV": -3.1, "upper_mark_eV": -2.2}, "Ag 4d": {"electrons_per_atom": 9.9, "centre_eV": -4.97, "lower_mark_eV": -5.1, "upper_mark_eV": -4.9}}, "states_at_the_fermi_level_per_eV_per_atom": 0.49, "mean_states_per_eV_per_atom_in_ranges_from_the_fermi_level": {"−1.5 to 0 eV": 0.46, "−0.3 to 0 eV": 0.54, "0 to 0.3 eV": 0.52, "0 to 1.5 eV": 1.0}, "shares_at_the_fermi_level_percent": {"Ba 5d": 66, "Pd 4d": 4, "the rest": 31}, "states_at_the_fermi_level_per_eV_per_atom_of_its_element": {"Ba 5d": 0.56, "Pd 4d": 0.061, "Ag 4d": 0.014}}, "structure": {"cell": {"a": 12.941, "b": 9.84, "c": 8.676, "beta": 108.76}, "sites": [["Ba", "2a", 0, 0, 0], ["Ba", "2a", 0.0071, 0, 0.5172], ["Ba", "2a", 0.488, 0, 0.9952], ["Ba", "2a", 0.5, 0, 0.5156], ["Ba", "4b", 0.2262, 0.2383, 0.8691], ["Ba", "4b", 0.2457, 0.2353, 0.3777], ["Pd", "2a", 0.2747, 0, 0.1415], ["Pd", "2a", 0.2889, 0, 0.6513], ["Pd", "4b", 0.442, 0.2543, 0.725], ["Ag", "2a", 0.7808, 0, 0.1481], ["Ag", "2a", 0.7927, 0, 0.6523]], "relaxed_in": "r²SCAN", "starting_structure": "a calculated one from the Alexandria database"}, "ground_state": {"method": "r²SCAN", "program": "our DFT code", "energy_above_hull_meV_per_atom": 23, "magnetic_order": "none"}, "notes_on_the_results": {"notes": ["Within 1.5 eV of the Fermi level the density of states, per eV and atom and averaged over about 0.1 eV, is highest (1.50) at the upper end of that range. Within 1.5 eV of the Fermi level it is lowest (0.11) at −0.95 eV."]}, "run_times": {"this_property": ["Our DFT code, r²SCAN single point with density of states, 2 runs (14 atoms, 5×5×5 k-mesh, 648-point k-mesh for the density of states): 2.3 to 4.7 min each on 16 vCPUs.", "Of these, the runs added for the analysis of the shells (methods run: r²SCAN) used 37 vCPU-minutes.", "Of these, the runs added for the analysis of the Fermi level (methods run: r²SCAN) used 75 vCPU-minutes.", "A calculation may also rest on runs that weren't added for it."]}}